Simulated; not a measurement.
{"formula": "Cs2TlCd2Br7", "space_group": "I4/mmm", "property": "refractive index and optical absorption", "method": {"name": "r²SCAN+rVV10 by independent particles, moved to HSE06's gap, without excitons, local fields, phonons or spin–orbit coupling", "program": "dft", "known_error": "In our tests on 54 crystals with direct gaps over 1.2 eV, it missed the refractive index measured below the gap by 3% on average, while Abbe numbers were about a quarter too high, and absorption near the edge was often only half the measured."}, "notes": ["If p, d or f levels of Tl form a band edge, spin–orbit coupling mixes them, which can shrink the spread between polarisations.", "The onsets share the error of HSE06's gap. In our tests on 31 oxides and halides of Zn, Cd, Ga, In, Ge, Sn or Sb, HSE06's gap was nearly always narrower than the measured one, by 0.55 eV on average.", "In our tests on five halides of Tl or Pb, HSE06's gap with the coupling was 0.4 to 1.0 eV narrower than the measured one.", "The remaining notes are on the crystal's structure and ground state.", "Without spin–orbit coupling, the gap in r²SCAN+rVV10 of a halide of Tl or Pb is typically about 10% too narrow."], "caution": "Some of these results are doubtful; see the notes after them.", "values": {"refractive_index_at_long_wavelengths": 1.91, "electronic_permittivity": 3.65, "refractive_index_at_589_nm": 1.97, "refractive_index_at_589_nm_by_polarisation": {"across c": 1.97, "along c": 1.98}, "birefringence_at_long_wavelengths": 0.004, "birefringence_at_589_nm": 0.002, "abbe_number": 18, "onset_of_direct_absorption_at_1_per_μm_eV": 3.27, "onset_above_band_gap_eV": 0.56, "onset_of_direct_absorption_at_10_per_μm_eV": 4.95, "direct_absorption_at_589_nm_per_μm": 0, "efficiency_of_an_ideal_solar_cell_0.5_μm_thick_by_direct_absorption_percent": 1.9}, "structure": {"cell": {"a": 5.463, "c": 28.105}, "sites": [["Cs", "4e", 0, 0, 0.1781], ["Tl", "2a", 0, 0, 0], ["Cd", "4e", 0, 0, 0.4016], ["Br", "2b", 0, 0, 0.5], ["Br", "4e", 0, 0, 0.3055], ["Br", "8g", 0, 0.5, 0.0896]], "relaxed_in": "r²SCAN+rVV10", "starting_structure": "a calculated one from the Alexandria database"}, "ground_state": {"method": "r²SCAN+rVV10", "program": "dft", "energy_above_hull_meV_per_atom": 43, "magnetic_order": "none"}, "notes_on_the_results": {"notes": ["Every transition is moved up by 0.59 eV, which makes the least direct gap 3.26 eV, as in HSE06. The band gap in HSE06 is 2.71 eV, and without phonons nothing is absorbed between the two.", "The transition across r²SCAN+rVV10's least direct gap, at Γ, is allowed: its Kane energy 2|p|²/m is 1.80 eV, as a mean over polarisations (2.7 across c and 0.00 along c). That is summed over the 2 transitions within about 0.03 eV of the lowest. Another strong transition lies only 0.14 eV higher, and isn't counted.", "Some polarisation reaches 1 per μm at 3.26 eV, and at 3.38 eV all of them do, a spread of 0.12 eV. By axis, it is first reached at 3.26 eV across c and 3.38 eV along c.", "Up to 10 eV, the mean ε₂, smoothed by 0.1 eV, has peaks of 0.73 at 3.8 eV, 5.4 at 6.7 eV and 3.4 at 9.3 eV.", "Sunlight (AM1.5G) offers 3.9 mA/cm² above the band gap of 2.71 eV, of which a film 500 nm thick on a mirror, with no reflection at its front, absorbs 0.9 by direct transitions. With only the radiative loss of a perfect absorber with that gap, a film's efficiency would be 1.9%. With so indirect a gap a real film also absorbs with a phonon's help, as silicon does, and could be far more efficient.", "Spin–orbit coupling, which is left out, narrows the least direct gap by 0.17 eV, and may move the onsets by as much."]}, "run_times": {"this_property": ["HSE06 single point with band energies (12 atoms, 25 k-points, bands at 5 k-points): 24 s on 16 vCPUs (Intel Xeon).", "r²SCAN+rVV10 single point with independent-particle optics (12 atoms, 49 k-points, 132 bands, k·p interpolation between the k-points): 80 s on 4 vCPUs (Intel Xeon).", "r²SCAN+rVV10 single point with independent-particle optics (12 atoms, 49 k-points, 1 k-point for the optics, 29 empty bands): 38 s on 4 vCPUs (Intel Xeon).", "Together these used 14 vCPU-minutes."]}}